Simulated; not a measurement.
{"material": "amorphous Y₆₄Hf₃₆ oxide", "nominal_atomic_percent": {"Hf": 13.43, "O": 62.69, "Y": 23.88}, "how_its_cells_were_made": "The learned potential PET-MAD-S 1.6 cooled 6 melts of about 100 atoms (starting temperature 4200 to 4500 K) at 97 to 880 K/ps, with its pressure corrected to DFT's, to 45% of their starting temperature, and then to 300 K in a few ps. VASP, in r²SCAN+rVV10 without spin, then relaxed each glass's atoms and volume at 0 K. Springs kept the hot anions from pairing. So fast a quench leaves more disorder than a real glass has, and the composition may really crystallise or unmix.", "cell": "Number 4 of 6. One cell's values scatter about the glass's.", "atoms_in_the_cell": {"Hf": 14, "O": 64, "Y": 24}, "structure": {"method": "A learned potential's quench, last relaxed in r²SCAN+rVV10 by our DFT code.", "cubic_cell_side_angstrom": 11.299, "positions_angstrom": {"Hf": [[4.43, 9.73, 2.68], [10.31, 1.58, 4.39], [5.52, 4.01, 9.49], [10.46, 4.08, 10.92], [6.16, 7.18, 4.91], [2.35, 3.51, 8.88], [9.81, 10.61, 1.33], [0.96, 8.52, 1.04], [0.25, 9.42, 4.49], [4.55, 1.63, 0.68], [7.98, 1.4, 6.84], [1.44, 0.32, 7.2], [1.03, 5.99, 6.83], [9.26, 7.26, 6.51]], "O": [[8.39, 7.77, 8.26], [5.67, 9.45, 9.73], [2.76, 9.15, 1.65], [2.48, 1.38, 8.68], [9.75, 4.78, 9.17], [2.08, 5.6, 8.69], [4.11, 3.22, 7.83], [7.55, 5.98, 5.95], [10.44, 9.19, 0.02], [8.29, 0.09, 0.18], [0.42, 1.66, 6.15], [5.03, 11.05, 0.99], [7.58, 7.6, 0.19], [6.03, 2.9, 1.32], [10.26, 5.42, 6.27], [2.83, 8.91, 8.55], [4.1, 3.1, 5.0], [9.69, 5.77, 0.43], [0.87, 2.58, 3.57], [11.29, 0.61, 1.1], [4.92, 5.59, 4.82], [8.25, 9.44, 2.15], [4.15, 6.94, 10.61], [9.74, 3.22, 3.21], [7.45, 8.63, 5.71], [9.02, 2.83, 0.12], [5.47, 5.42, 8.1], [2.63, 1.38, 0.38], [1.38, 6.65, 2.03], [9.0, 0.25, 5.59], [3.63, 3.97, 10.41], [3.15, 10.91, 3.74], [1.64, 10.0, 10.86], [9.16, 2.83, 5.84], [1.29, 7.39, 10.74], [3.9, 1.99, 2.64], [3.99, 5.54, 1.98], [0.46, 2.97, 9.61], [0.28, 10.99, 8.63], [1.23, 3.93, 7.14], [11.14, 7.48, 7.51], [6.88, 3.03, 8.25], [5.96, 10.75, 3.74], [6.99, 0.09, 8.12], [2.68, 6.94, 6.35], [5.11, 8.16, 6.82], [0.81, 4.22, 0.75], [9.03, 0.63, 2.98], [6.06, 1.67, 6.17], [7.0, 6.75, 3.09], [9.87, 6.01, 3.41], [6.96, 3.46, 3.92], [5.27, 8.55, 1.27], [1.14, 9.91, 6.28], [4.54, 8.27, 4.11], [10.88, 9.06, 2.51], [1.45, 5.18, 4.7], [9.89, 8.57, 5.12], [1.83, 8.37, 4.29], [0.22, 0.02, 3.89], [5.48, 1.84, 10.11], [3.52, 0.12, 6.49], [6.66, 5.08, 10.67], [9.25, 1.7, 8.38]], "Y": [[2.45, 5.69, 0.22], [4.83, 1.11, 8.05], [2.93, 6.62, 3.78], [8.35, 6.3, 9.96], [8.69, 4.67, 4.59], [3.22, 9.11, 5.97], [8.04, 2.4, 2.09], [1.79, 0.92, 2.44], [3.7, 9.14, 10.75], [5.68, 4.04, 6.33], [5.01, 3.91, 3.09], [5.73, 6.5, 0.9], [6.74, 9.18, 7.84], [8.02, 10.15, 4.2], [9.0, 7.34, 1.97], [0.66, 8.85, 9.14], [3.89, 6.93, 8.31], [2.0, 3.17, 5.28], [6.85, 9.68, 0.29], [7.83, 1.61, 9.95], [0.2, 4.78, 2.79], [10.41, 3.4, 7.62], [4.65, 0.97, 4.61], [0.97, 0.77, 10.43]]}}, "density": {"method": "The volume that VASP's r²SCAN+rVV10 gave after the learned potential's quench.", "known_error": "It was 4% from the measured density (root mean square) in 45 oxide glasses and dense films.", "g_per_cm3": 6.51}, "thermal_conductivity": {"method": "Calculated by the harmonic theory of Allen and Feldman, in r²SCAN+rVV10 without spin, by our plane-wave PAW DFT code. That relaxed the cell's atoms again at its volume, to 0.003 eV/Å, and found its force constants by perturbation theory, at 500 eV and Γ. They were interpolated to 4×4×4 wavevectors, with the long-ranged forces of the Born charges. A mode's diffusivity sums its couplings to the others by the heat flux, and we gave that sum's delta function a Gaussian's standard deviation of 1 meV, which is four spacings of the lower half of the modes. The modes have Bose–Einstein statistics, and the structure is frozen at every temperature. Anharmonicity, the long free paths of sound waves, any electrons' heat and a film's interfaces are left out.", "known_error": "It usually reads low, and it failed its check on films. For about 55 bulk oxide glasses at room temperature, it gave a median 0.8 of the measured value, and 0.65 to 1.1 for eight in ten. About a quarter of those were measured as diffusivities, which we multiplied by our own heat capacities. For 19 oxide and nitride films the median was 0.8 too, but that range was 0.5 to 1.6, and it predicted the changes between one laboratory's films no better than assuming none. In–Zn and In–Ga–Zn oxides read 0.45 to 0.75, and no oxide of Hf or Zr could be checked. Other temperatures are nearly unchecked, and the cold values can be much lower still, as Si₃N₄'s was at 100 K.", "cautions": ["Some of these results are doubtful; see the notes after them."], "at_300_k_w_per_m_k": 0.826, "along_x_y_and_z_at_300_k_w_per_m_k": [0.835, 0.805, 0.84], "by_temperature_w_per_m_k": {"100 K": 0.43, "150 K": 0.588, "200 K": 0.699, "250 K": 0.775, "300 K": 0.826, "400 K": 0.889, "500 K": 0.922, "600 K": 0.942}, "notes_on_the_results": {"cautions": ["In this cell, the Bragg reflections are near or over our limit for a glass, so there may be some crystalline order."]}}, "dielectric_response": {"method": "Perturbation theory in r²SCAN+rVV10 by our DFT code, on a shifted 2×2×2 mesh, with the ions' part from the harmonic modes at Γ. One soft mode can dominate that part in a cell.", "known_error": "These weren't themselves checked against measurements. In 356 oxide cells both constants were a median 2% above those of a method in VASP, whose static constant erred by about 25% against measured oxides. That one was 1.6 to 1.8 times too high for five of nine films with much La or Zr, and only 0.4 to 0.6 of the four highest measured constants, those of Nb₂O₅, SrTa₂O₆, LaLuO₃ and a bismuth borate.", "electronic_dielectric_constant": 3.94, "static_dielectric_constant": 16.4, "mean_born_charges_e": {"Hf": 4.67, "O": -2.42, "Y": 3.73}}, "notes_on_the_results": {"remarks": ["2 of the 6 melts showed Bragg peaks at first, and ended amorphous only when cooled again, faster."]}, "run_times": ["r²SCAN+rVV10 relaxation, perturbation theory with a field and Allen–Feldman sums in our DFT code (102 atoms): 817 s on 16 vCPUs (AMD EPYC)."]}